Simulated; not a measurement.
{"property": "energy of a planar fault in a random alloy", "host": "Cu", "host_structure": "fcc", "alloy": "Cu(1−x)Ni(x) at x = 0.083", "fault": "intrinsic stacking fault on (1 1 1)", "series": ["The intrinsic stacking fault on (1 1 1) in fcc Cu(1−x)Ni(x)", "The intrinsic stacking fault on (1 1 1) in fcc Cu with a guest on a twelfth of the sites of Cu"], "definition": "The energy is the excess over the same cell before it slips, for each unit of area. It's the mean over six planes, each slipped in turn, with no atoms changing places, and so with no segregation. The alloy is taken as random, in the host's structure, and needn't be stable so.", "method": "r²SCAN, with plane waves and PAW, in a leaning periodic cell of 72 atoms with no vacuum, and one fault in its 12 Å. The cell is a special quasirandom one of our own making, with as many guests in each plane, annealed so that their pairs, and the changes in those on slipping, are near a random alloy's. Its volume and atoms were relaxed. After each slip the atoms and the cell's height relaxed again. The plane waves faded out smoothly about a cutoff of 480 eV, with Gaussian smearing of 0.2 eV, and energies are taken to zero width. It was relaxed on 3×3×2 k-points, and its energy is on 6×6×4. The DFT code's search for lower electronic states ran on each final structure, on the coarser mesh, and included magnetic ones. PBEsol and RPBE repeated every slip as single points on r²SCAN's structures, at 360 and 360 eV. The structures were scaled by 0.997 for PBEsol and 1.027 for RPBE, which brings the pure host to that functional's own volume. There is no spin–orbit coupling, and no vibration or temperature. r²SCAN took 3 such cells, from different seeds, and the energy is their mean. The other methods took the first alone, and add r²SCAN's change from that to the mean. The details below are the first's.", "known_errors": "The changes from the pure host missed their check against six measured alloys, of Cu, Ag, Ni and Ge. All fell, as measured, but five fell too far, and the median error was 91% (19 mJ/m²). In Cu that can take the energy below zero, where the measured ones stay positive. The one semiconductor was GeSi, whose measured change is within its own error. Real alloys needn't be random. Denser k-meshes moved three metallic alloys' energies by about 2 mJ/m² or less, which is up to a third of a small one. Six pure metals in this short cell were within 3 mJ/m² of their own records, which is 16% for Ag. Dilute cells from different seeds can be alike, and then understate the error. ", "fault_energy_mJ_per_m2": {"r2SCAN": 65.4, "PBEsol": 62.1, "RPBE": 52.7}, "agreement": "The methods agree on the sign. They span 12.7, or 21% of their mean size.", "by_cell_r2SCAN_mJ_per_m2": [65.7, 64.6, 65.8], "by_slip_mJ_per_m2": {"r2SCAN": [60.2, 65.5, 66.6, 69.5, 66.0, 66.3], "PBEsol": [57.4, 62.3, 63.7, 65.8, 62.7, 62.9], "RPBE": [48.5, 52.8, 53.6, 56.4, 53.1, 53.6]}, "standard_deviation_of_single_slips_r2SCAN_mJ_per_m2": 3.0, "at_the_fault_r2SCAN": {"on_the_coarser_mesh_mJ_per_m2": 88.1, "expansion_along_the_normal_ang": 0.02, "bonds_across_a_plane": {"Cu–Cu": {"count": 30.3, "mean_ang": 2.53}, "Cu–Ni": {"count": 5.3, "mean_ang": 2.521}, "Ni–Ni": {"count": 0.3, "mean_ang": 2.51}}}, "before_the_slip_r2SCAN": {"a_ang": 3.565, "a_over_the_host's": 0.997, "bonds_in_the_cell": {"Cu–Cu": {"count": 362.0, "mean_ang": 2.523}, "Cu–Ni": {"count": 68.0, "mean_ang": 2.511}, "Ni–Ni": {"count": 2.0, "mean_ang": 2.489}}, "mean_bader_charges_e": {"Cu": 0.01, "Ni": -0.07}, "cell_ang": [[7.562, -4.366, 0.0], [0.0, 8.732, 0.0], [0.0, 0.0, 12.349]], "atoms_ang": ["Cu 1.263 0.727 1.022", "Cu 2.521 2.913 1.028", "Cu 3.787 0.722 1.022", "Cu 5.046 2.897 1.028", "Ni 6.300 0.723 1.032", "Cu -0.009 7.269 1.027", "Cu 1.250 5.098 1.030", "Cu 2.520 -1.447 1.019", "Cu 3.789 5.100 1.037", "Cu 5.051 -1.455 1.038", "Cu 6.298 -3.635 1.038", "Cu -0.002 2.920 1.028", "Cu 2.521 1.457 3.088", "Cu 3.793 3.653 3.087", "Cu 5.045 1.449 3.078", "Cu 6.299 3.649 3.090", "Cu -0.005 5.816 3.080", "Cu 1.256 -0.726 3.088", "Cu 2.534 5.825 3.085", "Cu 3.780 -0.735 3.088", "Ni 5.051 -2.901 3.098", "Cu 6.296 -0.735 3.088", "Cu -0.015 1.461 3.094", "Cu 1.264 3.636 3.091", "Cu 0.002 0.012 5.158", "Cu 1.245 2.174 5.156", "Cu 2.513 0.004 5.155", "Cu 3.783 2.186 5.142", "Cu 5.043 -0.004 5.146", "Cu 6.303 2.186 5.145", "Cu -0.010 4.349 5.147", "Cu 1.259 6.544 5.142", "Cu 2.519 4.363 5.147", "Cu 3.794 -2.184 5.139", "Cu 5.050 4.386 5.141", "Ni 6.290 -2.183 5.131", "Ni 1.256 0.729 7.218", "Cu 2.514 2.898 7.204", "Cu 3.767 0.728 7.206", "Cu 5.043 2.916 7.201", "Cu 6.300 0.728 7.206", "Cu 0.008 7.287 7.205", "Cu 1.257 5.090 7.203", "Cu 2.516 -1.445 7.204", "Cu 3.779 5.094 7.204", "Cu 5.044 -1.457 7.193", "Cu 6.318 -3.629 7.201", "Cu -0.003 2.890 7.202", "Cu 2.505 1.445 9.263", "Cu 3.779 3.634 9.262", "Cu 5.043 1.454 9.262", "Cu 6.307 3.648 9.264", "Cu 0.003 5.825 9.264", "Cu 1.262 -0.709 9.263", "Cu 2.523 5.821 9.260", "Cu 3.781 -0.725 9.271", "Cu 5.056 -2.911 9.258", "Cu 6.309 -0.740 9.260", "Ni 0.005 1.452 9.247", "Cu 1.251 3.629 9.264", "Cu 0.011 0.006 11.313", "Cu 1.258 2.169 11.309", "Ni 2.528 -0.001 11.321", "Cu 3.771 2.170 11.317", "Cu 5.041 -0.002 11.330", "Cu 6.301 2.177 11.327", "Cu -0.005 4.371 11.329", "Cu 1.269 6.564 11.316", "Cu 2.520 4.368 11.322", "Cu 3.782 -2.174 11.321", "Cu 5.041 4.363 11.323", "Cu 6.311 -2.190 11.311"]}, "run_times": ["r²SCAN relaxation of the perfect crystal, in the DFT code (1 atoms): 12 s on 8 vCPUs (AMD EPYC).", "r²SCAN relaxation and single point of the perfect alloy, in the DFT code, 3 runs (72 atoms): 631 to 775 s each on 16 vCPUs (AMD EPYC).", "r²SCAN relaxation and single point of the alloy, slipped on one plane, in the DFT code, 18 runs (72 atoms): 572 to 788 s each on 16 vCPUs (AMD EPYC).", "PBEsol search for the perfect crystal's volume, in the DFT code (1 atoms): 4 s on 8 vCPUs (AMD EPYC).", "PBEsol single points on r²SCAN's structures, in the DFT code, 7 runs (72 atoms): 232 to 336 s each on 16 vCPUs (AMD EPYC).", "RPBE search for the perfect crystal's volume, in the DFT code (1 atoms): 6 s on 8 vCPUs (AMD EPYC).", "RPBE single points on r²SCAN's structures, in the DFT code, 7 runs (72 atoms): 202 to 229 s each on 16 vCPUs (AMD EPYC)."]}